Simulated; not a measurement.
{"formula": "Fe2Si3", "space_group": "P-4c2", "property": "orbital make-up of the electronic states", "method": {"name": "r²SCAN, with Löwdin's projections of the states", "program": "our DFT code", "known_error": "In our tests on 61 crystals, our DFT code and VASP agreed within 0.05 eV on a centre and 1 point on a share nine times in ten, but another choice of orbitals often changes a share by 10 to 60% of itself, and typically moves a centre by 0.1 eV, or by 0.3 for an early metal's d and 0.7 for a metal's p."}, "notes": ["Our DFT code projects the states on free atoms' orbitals, made orthogonal by Löwdin's method, and our own script averages over energy, so counts and shares are approximate.", "A shell's centre is the mean energy of the middle 80% of its filled states, over all its element's atoms, and its marks are the means around their 10% and 90% points. Its count includes its share of the bonds, so a formally empty shell has one too.", "Energies are from the valence-band top, and states are counted down to −12 eV, or −17 for Si 3p. A shell may have gaps between its marks, so its centre is a mean and needn't be a level. Weight in a distant band can pull a mark far out, and the centre too.", "The shares of the highest filled and the lowest empty state are means over any states that are degenerate with them. Those within 0.3 eV can differ, since a flatter band nearby can outweigh that state.", "The rest of the states lies in shells that aren't named, such as most elements' outer s, or in no orbital, as between the atoms. Most metals' empty p shells aren't projected on, so their neighbours' counts and shares take in part of that weight.", "The remaining notes are on the crystal's structure and ground state.", "r²SCAN puts the magnetic metals Cr, Fe and Co too low in energy beside many of their compounds, so one that has been made can seem unstable, most of all where that element is among its competing phases.", "r²SCAN can choose the wrong magnetic order, or give one to a crystal that really has none."], "caution": "The crystal's structure or ground state is in some doubt; see the notes after the results.", "values": {"filled_shells": {"Fe 3d": {"electrons_per_atom": 7.2, "centre_eV": -2.28, "lower_mark_eV": -4.8, "upper_mark_eV": -0.9}, "Si 3p": {"electrons_per_atom": 2.7, "centre_eV": -4.79, "lower_mark_eV": -10.0, "upper_mark_eV": -1.8}}, "shares_within_0.3_eV_of_the_valence_band_top_percent": {"Fe 3d": 44, "Si 3p": 36, "the rest": 20}, "shares_within_0.3_eV_of_the_conduction_band_bottom_percent": {"Fe 3d": 79, "Si 3p": 14, "the rest": 6}, "shares_of_the_highest_filled_state_percent": {"Fe 3d": 42, "Si 3p": 41, "the rest": 17}, "shares_of_the_lowest_empty_state_percent": {"Fe 3d": 86, "Si 3p": 10, "the rest": 4}}, "structure": {"cell": {"a": 5.286, "c": 8.384}, "sites": [["Fe", "2a", 0, 0, 0.25], ["Fe", "2d", 0.5, 0.5, 0], ["Fe", "4i", 0, 0.5, 0.1289], ["Si", "4e", 0.3252, 0.3252, 0.25], ["Si", "8j", 0.1474, 0.2912, 0.9098]], "relaxed_in": "r²SCAN", "starting_structure": "a guess, made by putting other elements into a known structure and scaling its cell"}, "ground_state": {"method": "r²SCAN", "program": "our DFT code", "energy_above_hull_meV_per_atom": 106, "magnetic_order": "ferrimagnetic"}, "notes_on_the_results": {"notes": ["The remaining notes are on the crystal's structure and ground state.", "Another structure of this formula, one built by analogy with a form of Ru₂Si₃, in space group Pbcn, lies 26 meV per atom below the crystal.", "Calculated moments can open a gap as narrow as this crystal's in one that is really a metal, as r²SCAN's do in TaSe₂, though a real gap may also be wider."]}, "run_times": {"this_property": ["Our DFT code, r²SCAN single point with density of states (20 atoms, 144 k-points, 847-point k-mesh for the density of states, spin-polarised): 1.8 min on 16 vCPUs (AMD EPYC)."]}}